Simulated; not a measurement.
{"property": "formation energy and charge levels of a defect in a 2D semiconductor or insulator", "host": "monolayer MoSe₂ (2H)", "formula": "MoSe2", "defect": "Te on a site of Se beside a vacancy on a site of Se in the same plane of atoms", "symbol": "Te_Se–v_Se", "series": ["Atoms on a site of Se, beside a vacancy on a site of Se in the same plane of atoms, in monolayer MoSe₂, with what is put in changing", "Monolayers with Te on the site of an anion beside a vacancy on the site of an anion in the same plane of atoms, with the host changing"], "method": "Plane-wave PAW DFT in our DFT code, on a free-standing monolayer that repeats only in its plane, with no symmetry and no vibrations. r²SCAN+rVV10 made 71 rough relaxations in a cell of 48 sites at one k-point, from different sites, remade bonds, random moves and net spins, and from the lowest neutral shapes among 120 relaxations in a learned potential. The search had no starts from the learned potential PET-MAD. In 3,051 other cases its starts gave a neutral form over 0.1 eV (4% of a typical gap) below the other first starts' in 1.0%, and such a form of another defect in 2.4%. That test covered only neutral states. r²SCAN+rVV10 relaxed the lowest few at each charge in the main cell of 108 sites at Γ, and HSE06, which has no dispersion here, relaxed the lowest few of those, and each charge's shape at the next. r²SCAN+rVV10 also tried HSE06's lowest. rev-vdW-DF2 relaxed only r²SCAN+rVV10's lowest, or failing that HSE06's. Each of these three functionals has its own lattice, which is held. Forces were brought under 0.025 eV/Å. The charges from −2 to +2 were tried. The screened hybrid is a single point on HSE06's structure. It is r²SCAN with a share of exact exchange that follows the sheet's calculated screening, from 6% at short range to 100% at long range. Spin–orbit coupling is only in the values that name it, which are single points with any moment along the normal. Each listed charge's lowest state in the main cell was tested by our DFT code's search for lower electronic states. A charged cell is corrected to a lone defect by our own form of the dielectric-slab correction (after Komsa and others, Phys. Rev. X 4, 031044), with r²SCAN+rVV10's static polarisabilities and the far atoms' potentials.", "lab_check_and_known_error": "This kind missed its lab check for levels, sites and ionisation energies, and passed it for the type of doping. The levels were measured by tunnelling in Mo and W dichalcogenides on substrates, while these sheets are free, and are themselves uncertain by 0.1 to 0.35 eV. With spin–orbit shifts added, HSE06's one-electron levels missed 21 measured depths by 0.30 eV on average (14% of the gap, against a mark of 10%), mostly by being shallower, and ordered 87% of clearly different pairs rightly. Its charge transition levels missed 12 by 0.29 eV (15%), the screened hybrid's by 0.27 (14%), and both ordered only 55% rightly. HSE06 had the measured type of doping in 24 of 26 cases, and the site, shape or spin in 10 of 14, some of them measured on thicker crystals, and two hosts' ionisation energies missed by 3% on average. Before doubtful measurements were set aside those were 25 of 29, 10 of 15 and, for three hosts, 6%. No formation energy was checked against a measurement. In r²SCAN+rVV10, and mostly in Mo and W dichalcogenides, a cell about twice as large moved formation energies and levels by 0.02 eV on average (under 1% of the mean energy or gap), though a shallow carrier's can move by 0.2. In that functional VASP repeated 49 formation energies to 0.02 eV on average (0.7% of their mean size), and 99 levels to under 0.01 eV (0.3% of the gap). In 59 cases from across this kind, a search with three times the starts found an HSE06 state that was over 0.1 eV lower (4% of a typical gap) at 10 of 195 charges, by up to 0.85 eV, though at none in a Mo or W dichalcogenide.", "definitions": "A defect counts as named while its guests stay near their sites and no other atom leaves its own by most of a bond. Other defects of the same atoms, such as swaps, weren't searched in full. Charge transition levels are thermodynamic, between the lowest shapes and spins found at each charge, and include the weakly screened energy of charging a sheet in vacuum. Of the band gaps, only the screened hybrid's and G₀W₀'s have that energy too, so a level just beyond another method's edge (a negative depth) can be inside a free sheet's gap. The screened hybrid's depths can be a few tenths of an eV too large, as its gap is mostly wider than G₀W₀'s and lacks spin–orbit coupling. A substrate or a dielectric would narrow the gap, and make donors and acceptors shallower. A carrier spreads over the cell if its mean weight on the outer half of the atoms is over 60% of that on all. A charge that is only such a carrier isn't counted, and a method that doesn't hold a charge has no value for its levels. A defect that is positive at mid-gap acts as a donor, and one that is negative as an acceptor, while a neutral one may still be a deep trap. There two charges are given where a level lies within 0.1 eV, and a neutral defect's spread carrier counts as given up. The screening length is 2π times the in-plane polarisability. One-electron levels are Kohn–Sham eigenvalues above that method's valence band, aligned by the far atoms with no charge correction. They're among the ten bands on either side of the last filled one, less those that spread over the cell. Without spin or spin–orbit coupling each holds two electrons. HSE06's solid reservoirs have r²SCAN+rVV10's cells, which are scaled to its own minimum unless they hold layers, chains or molecules. In a limit that is rich in one of the host's elements, the monolayer sets the other's, and no further compound is considered. A method in which the monolayer is unstable against its elements has no such limits. Heights count from the bent sheet, and nearest atoms are in Å from the defect's middle, with z along the normal. Moments are Hirshfeld's. A small v is a vacancy.", "notes": ["Te_Se–v_Se(-1) has opposed moments in HSE06, which favours them, so it may be a broken-symmetry stand-in for the true spin state. Its largest moment is 0.7 μB there, and 0.6 in r²SCAN+rVV10.", "At the charge +2, r²SCAN+rVV10 didn't hold a further hole at the defect.", "At the charge +1, HSE06 didn't hold a further hole at the defect.", "In HSE06 the level to the charge -2 lies well inside the conduction band, and isn't listed."], "host_values": {"lattice_constants_Å": {"HSE06": [3.281], "r²SCAN+rVV10": [3.304], "rev-vdW-DF2": [3.304]}, "bonds_in_HSE06_Å": {"Mo–Se": [2.51]}, "band_gap_eV": {"HSE06": 1.98, "screened hybrid": 2.44, "r²SCAN+rVV10": 1.57, "rev-vdW-DF2": 1.49, "r²SCAN+rVV10 with spin–orbit coupling": 1.46, "G₀W₀ from r²SCAN, on HSE06's structure": 2.18}, "valence_band_from_the_vacuum_eV": {"HSE06": -5.72, "screened hybrid": -5.99, "r²SCAN+rVV10": -5.58, "rev-vdW-DF2": -5.53, "r²SCAN+rVV10 with spin–orbit coupling": -5.48}, "static_screening_length_in_r²SCAN+rVV10_Å": 49.5, "carriers_trapped_by_the_perfect_sheet": {"about": "In the same cells and methods, the sheet with no defect was searched for a pair of holes or of electrons that traps itself, from joined atoms and broken bonds, and in HSE06 for a single carrier, from a few distortions. A positive depth means that they are lower trapped than in the band, and a negative one that the state is metastable. No barrier to trapping was calculated, and none of this was checked against a measurement.", "states": [{"carriers": "an electron", "structure_in_HSE06": "No bond is made or broken. The largest moment is 0.53 μB, on Mo.", "transition": "(0/-1)", "below_the_conduction_band_eV": {"HSE06": -0.29, "screened hybrid": -0.07}}]}, "formation_energy_eV_per_formula_unit": {"HSE06": -2.31, "r²SCAN+rVV10": -2.05, "rev-vdW-DF2": -1.85}}, "formation_energy_when_neutral_eV": {"from solid Te (P3_121) and solid Se (P3_121)": {"HSE06": 3.54, "r²SCAN+rVV10": 3.58, "rev-vdW-DF2": 3.34}, "on the two limits": "They are lower bounds, since a guest's own compounds with the host's elements may form first, which can raise them by several eV.", "Mo-rich, with Te from solid Te (P3_121)": {"HSE06": 1.24, "r²SCAN+rVV10": 1.54, "rev-vdW-DF2": 1.49}, "Se-rich, with Te from solid Te (P3_121)": {"HSE06": 3.54, "r²SCAN+rVV10": 3.58, "rev-vdW-DF2": 3.34}}, "energy_to_part_it_into_its_two_neutral_defects_eV": {"HSE06": 0.03, "r²SCAN+rVV10": 0.03, "rev-vdW-DF2": 0.03}, "charge_with_the_Fermi_level_at_mid_gap": {"HSE06": "0", "screened hybrid": "0", "r²SCAN+rVV10": "0", "rev-vdW-DF2": "0"}, "charges_stable_within_the_gap": {"HSE06": [0, -1], "screened hybrid": [0, -1]}, "charge_transition_levels": [{"transition": "(0/-1)", "from_the_vacuum_eV": {"HSE06": -4.3, "screened hybrid": -4.27, "r²SCAN+rVV10": -4.28, "rev-vdW-DF2": -4.2, "r²SCAN+rVV10 with spin–orbit coupling": -4.27}, "above_the_valence_band_eV": {"HSE06": 1.42, "screened hybrid": 1.72, "r²SCAN+rVV10": 1.3, "rev-vdW-DF2": 1.33, "r²SCAN+rVV10 with spin–orbit coupling": 1.21}, "below_the_conduction_band_eV": {"HSE06": 0.55, "screened hybrid": 0.72, "r²SCAN+rVV10": 0.27, "rev-vdW-DF2": 0.16, "r²SCAN+rVV10 with spin–orbit coupling": 0.25}}], "agreement_of_the_methods": "HSE06, r²SCAN+rVV10 and rev-vdW-DF2 agree on the sign of the formation energy from the elements, and span 0.24 eV, or 7% of the largest. HSE06, screened hybrid, r²SCAN+rVV10 and rev-vdW-DF2 agree on its charge at mid-gap. From the vacuum, the 4 functionals' (0/-1) levels span 0.10 eV, or 5% of HSE06's gap.", "states": [{"charge": 0, "method": "HSE06", "net_spin_μB": 0, "structure": "One Te lies 0.23 Å outwards and 0.15 Å sideways from a site of Se, with 3 Mo at 2.69 (×2) and 2.73 Å. A site of Se is empty, and around it Mo–Mo is 3.08 and 3.12 (×2) Å, against 3.28 Å in the perfect sheet. The two sites are 3.28 Å apart, in one plane of atoms.", "Bader_charges_e": ["Te -0.22"], "one_electron_levels_in_the_gap_eV": {"HSE06": ["1.58: empty, 72% on Mo, 27% on Se", "1.62: empty, 72% on Mo, 25% on Se"], "r²SCAN+rVV10 with spin–orbit coupling": ["1.05 (×2): empty", "1.10 (×2): empty"]}, "nearest_atoms": ["Te 0.78 -1.35 1.86", "Mo -0.82 -0.42 -0.08", "Mo 0.84 -3.38 0.03", "Mo 0.78 2.26 -0.10", "Mo -2.35 2.26 -0.12", "Mo 2.48 -0.49 -0.02", "Se -2.37 4.10 1.59", "Se 0.80 4.11 1.59", "Se -3.96 1.36 1.58", "Se 2.42 1.40 1.60", "Se -2.42 -1.40 1.60", "Se 2.49 -4.32 1.67", "Se 4.13 -1.46 1.64", "Se 0.82 -1.48 -1.63", "Se -0.81 -4.32 1.67", "Se -0.78 1.36 -1.81"]}, {"charge": -1, "method": "HSE06", "net_spin_μB": 1, "structure": "One Te lies 0.23 Å outwards and 0.16 Å sideways from a site of Se, with 3 Mo at 2.69 (×2) and 2.73 Å. A site of Se is empty, and around it Mo–Mo is 3.09, 3.14 and 3.28 Å, against 3.28 Å in the perfect sheet. The two sites are 3.28 Å apart, in one plane of atoms.", "largest_moments_μB": ["Mo 0.72", "Mo 0.69", "Mo -0.39", "Mo -0.13"], "Bader_charges_e": ["Te -0.26"], "one_electron_levels_in_the_gap_eV": {"HSE06": ["0.65: up, filled, 71% on Mo, 28% on Se", "1.93: up, empty, 77% on Mo, 21% on Se", "0.06: down, filled, 72% on Mo, 26% on Se", "0.10: down, filled, 75% on Mo, 23% on Se", "1.92: down, empty, 77% on Mo, 22% on Se"], "r²SCAN+rVV10 with spin–orbit coupling": ["0.03: filled", "0.75: filled", "1.39: empty", "1.43: empty"]}, "charge_correction_eV": 0.71, "nearest_atoms": ["Te 0.79 -1.35 1.86", "Mo -0.82 -0.41 -0.08", "Mo 0.84 -3.38 0.03", "Mo 2.50 -0.51 -0.02", "Mo 0.85 2.25 -0.14", "Mo -2.43 2.23 -0.15", "Se -2.39 4.08 1.56", "Se 0.81 4.09 1.57", "Se -2.43 -1.39 1.60", "Se 2.44 1.38 1.60", "Se -3.99 1.34 1.59", "Se 2.49 -4.32 1.68", "Se 0.83 -1.48 -1.62", "Se -0.81 -4.32 1.67", "Se 4.14 -1.47 1.64", "Se -0.78 1.37 -1.80"]}], "lowest_neutral_shapes_of_the_search": [{"method": "r²SCAN+rVV10, roughly, in the small cell", "above_the_lowest_eV": 0.0, "net_spin_μB": 0, "structure": "One Te lies 0.24 Å outwards and 0.14 Å sideways from a site of Se, with 3 Mo at 2.69, 2.71 and 2.75 Å. A site of Se is empty, and around it Mo–Mo is 3.11 and 3.15 (×2) Å, against 3.30 Å in the perfect sheet. The two sites are 3.30 Å apart, in one plane of atoms."}, {"method": "r²SCAN+rVV10, roughly, in the small cell", "above_the_lowest_eV": 2.22, "net_spin_μB": 0, "structure": "One Mo lies 1.33 Å sideways from a site of Mo, with 6 Se at 2.51 (×2), 2.53, 2.59 and 2.75 (×2) Å, 2 Mo at 2.54 and 2.57 Å and 1 Te at 2.69 Å. One Se lies 0.18 Å along the normal and 1.25 Å sideways from a site of Mo, with 3 Mo at 2.38 (×2) and 2.59 Å. One Te lies 0.27 Å outwards and 0.16 Å sideways from a site of Se, with 3 Mo at 2.69, 2.73 and 2.79 Å. A site of Se is empty, and around it Mo–Mo is 3.57 Å, against 3.30 Å in the perfect sheet. A site of Se is empty, and around it Mo–Mo is 3.57 Å, against 3.30 Å in the perfect sheet."}], "run_times": ["r²SCAN+rVV10 single point in our DFT code (48 atoms): 16 s on 4 vCPUs (AMD EPYC).", "r²SCAN+rVV10 rough relaxations of the search, up to eight in turn, in our DFT code, 17 runs (47 atoms): 41 to 1,377 s each on 4 vCPUs (AMD EPYC 9755).", "relaxations with a learned potential, and not DFT (47 atoms): 3 s on one shared H100.", "r²SCAN+rVV10 single point in our DFT code, 5 runs (107 to 108 atoms): 37 to 285 s each on 16 vCPUs (AMD EPYC, Intel Xeon 6975P-C, Intel Xeon Platinum 8375C).", "r²SCAN+rVV10 relaxation in our DFT code, 7 runs (107 atoms): 160 to 285 s each on 16 vCPUs (AMD EPYC 9755, Intel Xeon 6975P-C).", "HSE06 single point in our DFT code (108 atoms): 18 s on one H200.", "HSE06 relaxation in our DFT code, 6 runs (107 atoms): 20 to 32 s each on one H100.", "HSE06 search for a lower electronic state in our DFT code, 3 runs (107 atoms): 47 to 58 s each on one H100.", "r²SCAN+rVV10 search for a lower electronic state in our DFT code, 4 runs (107 atoms): 552 to 1,358 s each on 16 vCPUs (AMD EPYC 9755, Intel Xeon Platinum 8488C).", "screened hybrid single point in our DFT code (108 atoms): 23 s on one H200.", "screened hybrid single point with a search for a lower electronic state in our DFT code, 3 runs (107 atoms): 44 to 124 s each on one H100.", "rev-vdW-DF2 single point in our DFT code (108 atoms): 30 s on 16 vCPUs (AMD EPYC).", "rev-vdW-DF2 relaxation with a search for a lower electronic state in our DFT code, 3 runs (107 atoms): 96 to 445 s each on 16 vCPUs (AMD EPYC 9755, Intel Xeon 6975P-C).", "r²SCAN+rVV10 spin–orbit single point in our DFT code (108 atoms): 14 s on one H200.", "r²SCAN+rVV10 spin–orbit single point with a search for a lower electronic state in our DFT code, 3 runs (107 atoms): 23 to 64 s each on one H100."]}